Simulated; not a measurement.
{"formula": "Nb6Co7", "space_group": "R-3m", "property": "Bader charges", "method": {"name": "r²SCAN, with Bader's analysis of the density", "program": "our DFT code", "known_error": "In our tests on over 100 crystals, our DFT code's and VASP's mean charges of an element differed by 0.01 e in the median, and by about 0.3 e at most, in perchlorates, where our DFT code's match a calculation with all the electrons."}, "notes": ["Sites are numbered by element in the order of the structure's list, and are given only where an element's atoms differ by 0.05 e or more.", "A Bader charge is not an oxidation state: in a salt it's usually smaller, and in an alloy it also counts how the atoms share the space.", "Our own script averages the atoms' charges, and gives any maximum of the density on a bond between two like atoms of a non-metal or metalloid to those atoms.", "Electrons between the atoms, as in an electride, count as an atom's unless the density has a maximum there.", "The remaining notes are on the crystal's structure and ground state.", "r²SCAN puts the magnetic metals Cr, Fe and Co too low in energy beside many of their compounds, so one that has been made can seem unstable, most of all where that element is among its competing phases.", "r²SCAN can give a metal moments that are too large, or that the real one lacks, and can choose the wrong order."], "caution": "The crystal's structure or ground state is in some doubt; see the notes after the results.", "values": {"mean_charges_e": {"Nb": 0.67, "Co": -0.57}, "charges_of_unlike_sites_e": {"Nb1": 0.54, "Nb2": 0.85, "Nb3": 0.61, "Co1": -0.43, "Co2": -0.6}, "mean_basin_volumes_Å3": {"Nb": 15.0, "Co": 12.9}}, "structure": {"cell": {"a": 4.857, "c": 26.46}, "sites": [["Nb", "6c", 0, 0, 0.1685], ["Nb", "6c", 0, 0, 0.3478], ["Nb", "6c", 0, 0, 0.451], ["Co", "3a", 0, 0, 0], ["Co", "18h", 0.1681, 0.8319, 0.925]], "relaxed_in": "r²SCAN", "starting_structure": "a calculated one from the Materials Project"}, "ground_state": {"method": "r²SCAN", "program": "our DFT code", "energy_above_hull_meV_per_atom": 37, "magnetic_order": "antiferromagnetic", "kind_of_order_is_decided_in_this_method": false}, "notes_on_the_results": {"notes": ["The remaining notes are on the crystal's structure and ground state.", "The magnetic order is undecided, since the lowest states are too close to rank with confidence."]}, "run_times": {"this_property": ["Our DFT code, r²SCAN single point with Bader charges (26 atoms, 256 k-points, spin-polarised): 2.2 min on 16 vCPUs (AMD EPYC)."]}}